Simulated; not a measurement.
{"series": "MoO2Br2* + Al* → MoO2Br* + AlBr*, on the clean faces of conductors", "what_changes": "the face", "about": "These values are gathered from the members' own records, and the series may have further members that aren't given here. A pair of members is compared in the methods that have both. The methods disagree on it if two put it in opposite orders, each by more than any stated margin, and it's otherwise too close to tell if one is within that margin. Signs are counted likewise. A percentage is null where the mean size is within the margin. Agreement between methods doesn't show that they're right.", "quantities": [{"quantity": "the reaction's energy, in eV", "methods_and_checks": ["Plane-wave PAW DFT. rev-vdW-DF2 made the structures and vibrations, from starts that learned potentials proposed, and r²SCAN+rVV10, optB88-vdW and RPBE are single points on those structures. optB88-vdW is close kin to rev-vdW-DF2, so their agreement shows little, and RPBE has no dispersion, so it binds large fragments too weakly. A star marks what is adsorbed. Each fragment is alone in its cell on a clean face, where a film that grows is crowded and rough. Energies are electronic, with no zero-point energy unless they say so. Against 9 binding energies of H, O and small molecules on Ru, Rh and Ir, derived from measurements, the mean absolute error was 0.33 eV (29% of the mean size) in rev-vdW-DF2, 0.49 (43%) in r²SCAN+rVV10, 0.33 (29%) in optB88-vdW and 0.29 (25%) in RPBE. In rev-vdW-DF2, all of them were too strong. RPBE's error is mostly that of NH₃ and two alkanes, which it binds too weakly or not at all. In rev-vdW-DF2, 7 differences between them of over 0.2 eV (0.61 on average) were 25% off, and 100% had the right sign. So rev-vdW-DF2 missed our pass mark (0.2 eV and 25%, with differences under 50% off and 85% right in sign). Trends between faces are barely tested. No measured case had a halogen, a precursor or a large ligand, or was on Mo or a compound. In all 26 whole reactions that were checked against tabulated enthalpies (of metal halides, carbonyls and RuO₄), all four methods put the way from the gaseous precursor to the film too far uphill, by a mean 1.6 to 1.9 eV a molecule (47% to 57% of the mean size). Their spread doesn't show this error, and how it's shared among the steps is unknown."], "members": [{"member": "Mo(110)", "rev-vdW-DF2": 0.34, "r²SCAN+rVV10": 0.32, "optB88-vdW": 0.25, "RPBE": -0.2}, {"member": "Mo(111)", "rev-vdW-DF2": -0.09, "r²SCAN+rVV10": -0.05, "optB88-vdW": -0.15, "RPBE": -0.31}, {"member": "Mo(321)", "rev-vdW-DF2": -0.18, "r²SCAN+rVV10": -0.14, "optB88-vdW": -0.18, "RPBE": -0.23}], "agreement": {"margin": 0.05, "all methods but RPBE": {"on_each_member's_sign": {"agree": 2, "disagree": 0, "too_close_to_tell": 1}, "on_each_pair's_order": {"agree": 2, "disagree": 0, "too_close_to_tell": 1}}, "all methods": {"on_each_member's_sign": {"agree": 1, "disagree": 1, "too_close_to_tell": 1}, "on_each_pair's_order": {"agree": 1, "disagree": 1, "too_close_to_tell": 1}}, "r²SCAN+rVV10 against rev-vdW-DF2": {"on_each_member's_sign": {"agree": 2, "disagree": 0, "too_close_to_tell": 1}, "on_each_pair's_order": {"agree": 3, "disagree": 0}, "mean_difference": 0.02, "mean_absolute_difference_as_percent_of_the_mean_size": 16.4, "mean_absolute_difference_in_changes_between_members_as_percent_of_their_mean_size": 11.5}, "optB88-vdW against rev-vdW-DF2": {"on_each_member's_sign": {"agree": 3, "disagree": 0}, "on_each_pair's_order": {"agree": 2, "disagree": 0, "too_close_to_tell": 1}, "mean_difference": -0.05, "mean_absolute_difference_as_percent_of_the_mean_size": 24.6, "mean_absolute_difference_in_changes_between_members_as_percent_of_their_mean_size": 17.3}, "RPBE against rev-vdW-DF2": {"on_each_member's_sign": {"agree": 2, "disagree": 1}, "on_each_pair's_order": {"agree": 1, "disagree": 1, "too_close_to_tell": 1}, "mean_difference": -0.27, "mean_absolute_difference_as_percent_of_the_mean_size": 132.8, "mean_absolute_difference_in_changes_between_members_as_percent_of_their_mean_size": 94.2}}}, {"quantity": "the barrier, as the rise from the reactants to the highest of them, the top and the products, in eV", "methods_and_checks": ["Plane-wave PAW DFT. rev-vdW-DF2 made the structures and vibrations, from starts that learned potentials proposed, and r²SCAN+rVV10, optB88-vdW and RPBE are single points on those structures. optB88-vdW is close kin to rev-vdW-DF2, so their agreement shows little, and RPBE has no dispersion, so it binds large fragments too weakly. A star marks what is adsorbed. Each fragment is alone in its cell on a clean face, where a film that grows is crowded and rough. Energies are electronic, with no zero-point energy unless they say so. Against 15 barriers of small molecules on Ru, Rh, Ir and NiAl, derived from measurements (three are those of functionals that match molecular beams, one of them RPBE), the mean absolute error was 0.41 eV (46% of the mean size) in rev-vdW-DF2, 0.50 (55%) in r²SCAN+rVV10, 0.35 (39%) in optB88-vdW and 0.16 (18%) in RPBE. On average rev-vdW-DF2 put the 7 from the gas 0.56 eV (77%) too low, the 5 splittings on the surface 0.29 eV (31%) too low and the 3 recombinations 0.28 eV (22%) too high. In rev-vdW-DF2, 29 differences between them of over 0.2 eV (0.87 on average) were 58% off, and 86% had the right sign. So rev-vdW-DF2 missed our pass mark (0.2 eV and 25%, with differences under 50% off and 85% right in sign). RPBE met it. Trends between faces are barely tested. No measured case had a halogen, a precursor or a large ligand, or was on Mo or a silicide. In all 26 whole reactions that were checked against tabulated enthalpies (of metal halides, carbonyls and RuO₄), all four methods put the way from the gaseous precursor to the film too far uphill, by a mean 1.6 to 1.9 eV a molecule (47% to 57% of the mean size). Their spread doesn't show this error, and how it's shared among the steps is unknown."], "members": [{"member": "Mo(110)", "rev-vdW-DF2": 0.9, "r²SCAN+rVV10": 1.04, "optB88-vdW": 0.88, "RPBE": 0.96}, {"member": "Mo(111)", "r²SCAN+rVV10": 0.89, "optB88-vdW": 0.77, "RPBE": 0.75}, {"member": "Mo(321)", "rev-vdW-DF2": 0.66, "r²SCAN+rVV10": 0.63, "optB88-vdW": 0.68, "RPBE": 0.58}]}]}